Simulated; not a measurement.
{"formula": "C16H32O4", "space_group": "P-1", "property": "band gap", "method": {"name": "HSE06, without phonons or spin–orbit coupling, but for the values that name the coupling", "program": "dft", "known_error": "In our tests on crystals of molecules or rare-gas atoms, HSE06's gap was 2 to 4.6 eV narrower than our G₀W₀'s and 3.8 narrower than one measured band gap, though 0.3 above one edge of absorption."}, "notes": ["Coordinates of k are in the reciprocal axes of the conventional cell."], "caution": "The crystal's structure or ground state is in some doubt; see the notes after the results.", "structure": {"cell": {"a": 5.797, "b": 7.922, "c": 9.142, "alpha": 99.62, "beta": 97.83, "gamma": 98.85}, "sites": [["C", "2i", 0.0271, 0.0679, 0.0569], ["C", "2i", 0.0698, 0.42, 0.2724], ["C", "2i", 0.0276, 0.1148, 0.6959], ["C", "2i", 0.13, 0.8941, 0.8296], ["C", "2i", 0.1643, 0.7035, 0.7948], ["C", "2i", 0.2701, 0.6531, 0.9406], ["C", "2i", 0.3349, 0.6878, 0.6814], ["C", "2i", 0.4079, 0.1872, 0.6357], ["H", "2i", -0.0507, 0.1242, 0.5821], ["H", "2i", 0.0779, 0.8378, 0.2209], ["H", "2i", 0.034, 0.5518, 0.3014], ["H", "2i", 0.1541, 0.385, 0.3745], ["H", "2i", 0.1464, 0.6549, 0.0208], ["H", "2i", 0.1944, 0.4216, 0.1928], ["H", "2i", 0.1984, 0.1534, 0.0734], ["H", "2i", 0.2592, 0.7168, 0.5745], ["H", "2i", 0.3052, 0.9766, 0.8702], ["H", "2i", 0.3081, 0.5214, 0.9161], ["H", "2i", 0.3251, 0.1912, 0.5215], ["H", "2i", 0.3715, 0.5554, 0.6606], ["H", "2i", 0.4347, 0.7414, 0.9953], ["H", "2i", 0.4596, 0.0599, 0.6362], ["H", "2i", 0.4355, 0.7111, 0.3291], ["H", "2i", 0.5035, 0.7772, 0.7232], ["O", "2i", 0.0328, 0.9368, 0.6889], ["O", "2i", 0.2517, 0.2208, 0.7399]], "relaxed_in": "r²SCAN+rVV10", "starting_structure": "a measured one from the Crystallography Open Database"}, "values": {"band_gap_eV": 6.48, "gap_type": "indirect, but nearly direct", "valence_top_at": "zone-boundary point k = (0, 0.5, −0.5)", "conduction_bottom_at": "Γ", "least_direct_gap_eV": 6.5, "least_direct_gap_at": "zone-boundary point k = (0, 0.5, −0.5)", "band_gap_with_spin_orbit_eV": 6.48}, "ground_state": {"method": "r²SCAN+rVV10", "program": "dft", "energy_above_hull_meV_per_atom": 138, "band_gap_eV": 5.29, "magnetic_order": "none"}, "notes_on_the_results": {"notes": ["Spin–orbit coupling doesn't change the gap in r²SCAN on this structure, and so is taken not to change HSE06's.", "The remaining notes are on the crystal's structure and ground state.", "Its volume ends 11% smaller and its cell's a ends 7% shorter than in the measured structure from which it began. The calculation leaves out thermal and zero-point expansion."]}, "run_times": {"this_property": ["HSE06 single point with band energies (52 atoms, 12 k-points, bands at 7 k-points): 20 s on 16 vCPUs (Intel Xeon).", "r²SCAN single point, 2 runs (52 atoms): 6 s (24 k-points) and 17 s (96 k-points) on 16 vCPUs (Intel Xeon).", "r²SCAN single point with band energies, 2 runs (52 atoms, 24 k-points): 10 s (bands at 67 k-points) and 18 s (bands at 117 k-points) on 16 vCPUs (Intel Xeon).", "r²SCAN+SOC single point with band energies (52 atoms, 24 k-points, with a search for the band edges over many further k-points): 14 s on 16 vCPUs (Intel Xeon).", "Together these used 23 vCPU-minutes.", "Of these, the runs added for a study of the band edges with spin–orbit coupling (methods run: r²SCAN, r²SCAN+SOC) used 17 vCPU-minutes.", "A calculation may also rest on runs that weren't added for it."]}}